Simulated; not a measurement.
{"formula": "Sr2Ir4ZnSb3", "space_group": "P-4m2", "property": "plasma frequency and Fermi velocity", "method": {"name": "r²SCAN", "program": "The DFT code and BoltzTraP2 26.3.1", "known_error": "In our tests on 28 metals, its plasma frequencies missed the measured ones by 13% in the median and were mostly too high, most of all in the magnets Fe and FeSn, at 1.7 and 2.6 times the measured."}, "notes": ["BoltzTraP2 interpolated the bands from 105 irreducible k-points. The sums over the Fermi surface are at 300 K, without spin–orbit coupling. The plasma frequency is Drude's, unscreened. All electrons are taken to have one mean free path λ, which isn't calculated. Correlations that make electrons heavier are left out."], "structure": {"cell": {"a": 4.403, "c": 10.893}, "sites": [["Sr", "2g", 0, 0.5, 0.2575], ["Ir", "1a", 0, 0, 0], ["Ir", "1b", 0.5, 0.5, 0], ["Ir", "2g", 0, 0.5, 0.627], ["Zn", "1c", 0.5, 0.5, 0.5], ["Sb", "1d", 0, 0, 0.5], ["Sb", "2g", 0, 0.5, 0.8645]], "relaxed_in": "r²SCAN", "starting_structure": "a calculated one from the Alexandria database"}, "values": {"plasma_frequency_eV": 3.24, "rms_fermi_velocity_1e5_m_per_s": 3.66, "resistivity_times_mean_free_path_1e-16_ohm_m2": 20.8, "lowest_plasma_frequency_eV": 2.37, "highest_plasma_frequency_eV": 3.6, "resistivity_times_mean_free_path_along_best_axis_1e-16_ohm_m2": 17.2, "resistivity_times_mean_free_path_along_worst_axis_1e-16_ohm_m2": 36.0}, "ground_state": {"method": "r²SCAN", "program": "dft", "energy_above_hull_meV_per_atom": 27, "magnetic_order": "none"}, "notes_on_the_results": {"notes": ["The plasma frequency is 3.60 eV in the ab plane and 2.37 along c, with a root mean square of 3.24. On their own k-mesh, these sums have 0.64 states per eV and atom at the Fermi level.", "The resistivity times λ is 17.2 × 10⁻¹⁶ Ω m² in the ab plane and 36.0 along c, with a harmonic mean of 20.8."]}, "run_times": {"this_property": ["r²SCAN single point with band energies (10 atoms, 256 k-points, bands at 50 k-points): 29 s on 4 vCPUs (AMD EPYC).", "r²SCAN single point with band energies, 2 runs (10 atoms, 256 k-points): 16 s (bands at 105 k-points) and 34 s (bands at 320 k-points) on 16 vCPUs (AMD EPYC).", "BoltzTraP2, band interpolation and Boltzmann transport, 2 runs (10 atoms): 3 s (8 bands, 50 irreducible k-points) and 3 s (9 bands, 105 irreducible k-points) on 4 vCPUs (Intel Xeon).", "Together these used 16 vCPU-minutes."]}}